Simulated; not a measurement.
{"formula": "ErSb2O4Cl", "space_group": "P4/mmm", "property": "relaxed structure and formation energy", "method": {"name": "r²SCAN", "program": "our DFT code", "known_error": "On compounds of trivalent lanthanides with 4f in the core in our tests, it missed measured volumes by 1.5% and five formation enthalpies by 0.1 eV per atom on average. Its competing phases and elements may have used any of our builds. Put on one zero, their energies agreed within 0.13 meV per atom in nine of ten, but about one magnetic run in fifty ended in another state."}, "notes": ["A learned potential took the relaxation's first steps, and DFT finished it. No distortion of lower symmetry was looked for, except any that an order of spins or orbitals brings, so the crystal may be unstable against one.", "The values with spin–orbit coupling rest on a further run, with no atom moved. All the others leave it out. In our tests on six compounds, our DFT code and VASP differed by 0.01 eV per atom on average in the coupling's effect on the formation energy.", "The hull is built from a list of measured and predicted phases of these elements, in the same method. Most of those were relaxed by a learned potential and then loosely by DFT, which in a few left the potential's cell as it was.", "Our list of phases has no other structure of this formula, so none was compared.", "Er is calculated as trivalent, with its 4f electrons held in the core, so their moment and levels are left out. Its PAW file is pslibrary's, regenerated with an added f projector that was set by agreement with VASP.", "Holding 4f in the core leaves false steps in formation energy from one lanthanide to the next. In our tests against measurement, and relative to La₂O₃, the sesquioxides in plain r²SCAN are bound too weakly by 0.4 eV for each Pr, 0.25 for Nd and 0.1 for Sm, and too strongly by up to 0.1 for Tb to Er and 0.2 for Tm. Gd's and Lu's, with 4f in the valence, are 0.15 and 0.2 too weak on that scale. The steps are smaller in alloys. The energy above the hull mostly cancels these steps. A frozen 4f shell overstates the lanthanides' contraction. In our r²SCAN tests against measured cells, insulators' volumes were typically 2% too large with Pr or Nd and 1 to 2% too small with Dy to Tm, against 0.5% too large with Y, La or Lu.", "The gap in r²SCAN is typically 20 to 30% too narrow, by our tests.", "Its values with spin–orbit coupling are our DFT code's without it, plus the changes that VASP finds in r²SCAN, since our DFT code can't add it with our PAW files that hold 4f electrons in the core."], "values": {"formation_energy_eV_per_atom": -2.236, "energy_above_hull_meV_per_atom": 0, "band_gap_eV": 1.27, "gap_is_direct": false, "least_direct_gap_eV": 1.92, "density_g_per_cm3": 6.86, "volume_Å3_per_atom": 15.43, "magnetic_order_without_4f_moments": "none", "formation_energy_with_spin_orbit_eV_per_atom": -2.223, "band_gap_with_spin_orbit_eV": 1.24, "least_direct_gap_with_spin_orbit_eV": 1.89, "dimensions_of_bonding": 3, "is_polar": false, "nearest_neighbours_Å": {"Sb–O": 2.15, "Er–O": 2.33, "Sb–Cl": 3.3}, "neighbours": {"Er": "8 O at 2.33 Å [ErO₈ cube]", "Sb": "4 O at 2.15 Å and 4 Cl at 3.30 Å", "O": "2 Sb at 2.15 Å and 2 Er at 2.33 Å", "Cl": "8 Sb at 3.30 Å"}, "shortest_distances_of_other_pairs_Å": {"Er–Sb": 3.6, "Er–Er": 3.75, "Sb–Sb": 3.75}, "lowest_mixture_of_other_formulas": [{"formula": "Er3Sb5O12", "space_group": "I-43m", "share_of_atoms": 0.625, "formation_energy_eV_per_atom": -2.444, "structure_is_from": "the Materials Project"}, {"formula": "SbOCl", "space_group": "P2_1/c", "share_of_atoms": 0.281, "formation_energy_eV_per_atom": -1.289, "structure_is_from": "the Materials Project"}, {"formula": "ErOCl", "space_group": "R-3m", "share_of_atoms": 0.094, "formation_energy_eV_per_atom": -3.501, "structure_is_by_analogy": true}], "energy_above_that_mixture_meV_per_atom": -18}, "structure": {"cell": {"a": 3.754, "c": 8.761}, "sites": [["Er", "1a", 0, 0, 0], ["Sb", "2h", 0.5, 0.5, 0.2769], ["O", "4i", 0, 0.5, 0.157], ["Cl", "1b", 0, 0, 0.5]], "relaxed_in": "r²SCAN", "before_relaxation": {"source": "a calculated one from the Open Quantum Materials Database", "space_group": "P4/mmm", "cell": {"a": 3.765, "c": 8.636}, "sites": [["Er", "1a", 0, 0, 0], ["Sb", "2h", 0.5, 0.5, 0.2831], ["O", "4i", 0, 0.5, 0.1599], ["Cl", "1b", 0, 0, 0.5]]}}, "notes_on_the_results": {"notes": ["Through its 8 O, Er shares edges with 4 Er and 8 Sb. Through its 4 O and 4 Cl, Sb shares faces with 5 Sb, edges with 4 Er and 4 Sb, and corners with 8 Sb.", "The formation energy is relative to hcp Er (taken without spin, though weak 5d moments would lower that metal by about 20 meV per atom in r²SCAN with 4f frozen), rhombohedral Sb, O₂ molecules and Cl₂ molecules.", "The relaxed crystal is itself among the listed phases, one from OQMD.", "No moments survive from a start with parallel spins.", "The band gap is indirect, from R to Γ. The least direct gap lies at Γ.", "In VASP's r²SCAN, the gap with spin–orbit coupling is 1.24 eV, against 1.26 eV without it."]}, "run_times": {"relaxation_and_ground_state": ["The learned potential PET-OMat, first guess at the structure, which DFT may not use (8 atoms): 9 s on 4 vCPUs (AMD EPYC).", "Our DFT code, r²SCAN single point (8 atoms, 72 k-points, spin-polarised): 10 s on 4 vCPUs (Intel Xeon).", "Our DFT code, r²SCAN relaxation, 2 runs (8 atoms): 13 s (294 k-points, 2 steps) and 14 s (72 k-points, 6 steps) on 4 vCPUs (Intel Xeon).", "Our DFT code, r²SCAN single point with band energies, 2 runs (8 atoms, 72 k-points): 9 s (bands at 15 k-points) and 15 s (bands at 70 k-points) on 4 vCPUs (Intel Xeon)."]}}